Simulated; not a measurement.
{"formula": "NbFeRuAl", "space_group": "F-43m", "property": "effective masses", "method": {"name": "r²SCAN without spin–orbit coupling or phonons, as the bare bands' conductivity masses, averaged over each edge's carriers at 300 K", "program": "The DFT code and BoltzTraP2 26.3.1", "known_error": "We have no test on the edges of a gap that may lie between d levels, whose masses depend strongly on the functional."}, "notes": ["The distance to the next band is the least at one k-point, among the states within 0.1 eV of the edge.", "The remaining notes are on the crystal's structure and ground state.", "r²SCAN puts the magnetic metals Cr, Fe and Co too low in energy beside many of their compounds, so one that has been made can seem unstable, most of all where that element is among its competing phases.", "In an intermetallic compound, boride, carbide or silicide of a transition metal, the gap in r²SCAN can be too wide as well as too narrow."], "caution": "Some of these results are doubtful; see the notes after them.", "structure": {"cell": {"a": 6.032}, "sites": [["Nb", "4a", 0, 0, 0], ["Fe", "4c", 0.25, 0.25, 0.25], ["Ru", "4d", 0.75, 0.75, 0.75], ["Al", "4b", 0.5, 0.5, 0.5]], "relaxed_in": "r²SCAN", "starting_structure": "a calculated one from the Open Quantum Materials Database"}, "values": {"electron_mass_mₑ": 0.21, "electron_density_of_states_mass_mₑ": 0.44, "effective_density_of_conduction_states_at_300_K_per_cm3": 7.2e+18, "conduction_bottom_at": "X", "distance_to_the_next_conduction_band_eV": 0.38, "hole_mass_mₑ": 0.54, "hole_density_of_states_mass_mₑ": 1.2, "effective_density_of_valence_states_at_300_K_per_cm3": 3.2e+19, "valence_top_at": "Γ", "distance_to_the_next_valence_band_eV": 0.0}, "ground_state": {"method": "r²SCAN", "program": "dft", "energy_above_hull_meV_per_atom": 36, "magnetic_order": "none"}, "notes_on_the_results": {"notes": ["Three bands meet at the valence top.", "HSE06 puts the valence top at X, so the holes' masses may differ from these.", "The gap of these bands, 0.19 eV, is well under HSE06's with spin–orbit coupling, 0.76, but HSE06 can overstate the gaps of such compounds, so either may be the nearer."]}, "run_times": {"this_property": ["r²SCAN single point with band energies, 6 runs (4 atoms, 432 k-points): from 5 s (bands at 45 k-points) to 10 s (bands at 320 k-points) on 4 vCPUs, summing to 45 s.", "BoltzTraP2, band interpolation and Boltzmann transport (4 atoms, 5 bands, 319 irreducible k-points): 24 s on 4 vCPUs (Intel Xeon).", "Together these used 4.6 vCPU-minutes."]}}